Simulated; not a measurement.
{"formula": "BaCeAlS4", "space_group": "P2_1/m", "property": "effective masses", "method": {"name": "r²SCAN+rVV10 without spin–orbit coupling or phonons, as the bare bands' conductivity masses, averaged over each edge's carriers at 300 K", "program": "The DFT code and BoltzTraP2 26.3.1"}, "notes": ["A carrier's mass is the harmonic mean over directions.", "The distance to the next band is the least at one k-point, among the states within 0.1 eV of the edge.", "The masses are averaged over magnetic domains.", "The moments are held in their order, which a real crystal may have lost at 300 K. Another order, even of nearly the same energy, can halve or double a heavy mass.", "Values are capped at 50 mₑ. A heavier mass is only rough, and the interpolation's noise can make it far too light.", "The remaining notes are on the crystal's structure and ground state.", "r²SCAN leaves the 4f electron of trivalent Ce at the Fermi level, which can make an insulator a metal. A partly filled 4f shell has several states in r²SCAN, and a calculation can end in one that is up to 0.1 eV per atom above the lowest.", "r²SCAN+rVV10 can choose the wrong magnetic order, or give one to a crystal that really has none."], "caution": "Some of these results are doubtful; see the notes after them.", "structure": {"cell": {"a": 6.617, "b": 6.629, "c": 8.496, "beta": 108}, "sites": [["Ba", "2e", 0.2355, 0.25, 0.4339], ["Ce", "2e", 0.2727, 0.25, 0.9467], ["Al", "2e", 0.7242, 0.25, 0.8142], ["S", "2e", 0.9197, 0.25, 0.643], ["S", "2e", 0.9227, 0.25, 0.0782], ["S", "4f", 0.4948, 0.5061, 0.7677]], "relaxed_in": "r²SCAN+rVV10", "starting_structure": "a calculated one from the Alexandria database"}, "values": {"electron_mass_mₑ": "over 50", "electron_masses_by_direction_mₑ": {"along b": "over 50", "at 10° from a": "over 50", "at 10° from the normal to the ab plane": "over 50"}, "electron_density_of_states_mass_mₑ": 30, "effective_density_of_conduction_states_at_300_K_per_cm3": 4.2e+21, "distance_to_the_next_conduction_band_of_its_spin_eV": 0.01, "hole_mass_mₑ": "over 50", "hole_masses_by_direction_mₑ": {"at 6° from [10−1]": "over 50", "at 9° from [101]": "over 50", "along b": "over 50"}, "hole_density_of_states_mass_mₑ": 22, "effective_density_of_valence_states_at_300_K_per_cm3": 2.6e+21, "distance_to_the_next_valence_band_of_its_spin_eV": 0.02}, "ground_state": {"method": "r²SCAN+rVV10", "program": "dft", "energy_above_hull_meV_per_atom": 11, "magnetic_order": "antiferromagnetic"}, "notes_on_the_results": {"notes": ["Electrons: 160 mₑ along b, 180 at 10° from a and 290 at 10° from the normal to the ab plane, with a harmonic mean of 200. Their density-of-states mass, with all bands and valleys, is 30.5 mₑ. At the edge's own wavevector, the next band of its spin lies 0.03 eV higher. Among the states within 0.1 eV of the edge, that vertical distance falls to about 0.01 eV.", "Holes: 340 mₑ at 6° from [10−1], 570 at 9° from [101] and 590 along b, with a harmonic mean of 470. Their density-of-states mass, with all bands and valleys, is 22.2 mₑ. At the edge's own wavevector, the next band of its spin lies 0.06 eV lower. Among the states within 0.1 eV of the edge, that vertical distance falls to about 0.02 eV.", "HSE06 puts a band edge in another valley, so the masses may differ from these.", "The gap of these bands, 1.00 eV, is well under HSE06's, 2.61, so their edges may be other states than the real ones, or have other shapes.", "The conduction band may be cerium's 4f, which r²SCAN misplaces.", "The magnetic cell is twice as large as the crystal's primitive cell. That folds the bands, so the next band can be the same one, brought from another wavevector.", "The remaining notes are on the crystal's structure and ground state.", "Beside the open 4f shell of trivalent Ce, the gap in r²SCAN+rVV10 usually opens at the 4f levels, and one of this size was typically a third of HSE06's in our tests."], "on_the_method": {"known_error": "We have no test on magnets or on bands as narrow as its electrons' and holes', whose masses depend strongly on the functional, and whose real carriers often hop as small polarons."}}, "run_times": {"this_property": ["r²SCAN+rVV10 single point with band energies, 6 runs (28 atoms, 63 k-points, spin-polarised): from 29 s (bands at 2 k-points) to 4.6 min (bands at 320 k-points) on 16 vCPUs, summing to 15 min.", "BoltzTraP2, band interpolation and Boltzmann transport (28 atoms, 20 bands, 264 irreducible k-points): 4 s on 4 vCPUs (AMD EPYC).", "Together these used 4.0 vCPU-hours."]}}